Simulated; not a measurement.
{"what": "Modifying a surface, as before an etch: OH replaced by F, on a rearranged form of amorphous Ta₂O₅ with OH", "coverage": "3 exchanges in the cell, which is 2.4 per nm²", "series": "The coverage changes, through 1, 2, 3 and 4 in the cell.", "method": "Plane-wave PAW DFT in our DFT code, with a smooth cutoff centred on 570 eV, a Γ-centred 2×2 mesh, a dipole correction, and Gaussian smearing of 0.02 eV, extrapolated to zero. Slabs and gases were relaxed in r²SCAN+rVV10. RPBE, rev-vdW-DF2 and HSE06 are single points on the r²SCAN+rVV10 structures and lattice, and of those only rev-vdW-DF2 has dispersion. The cell keeps the untreated lattice, so a modified layer can be strained. Energies have no zero-point, thermal or spin–orbit terms, and none is a barrier. Each slab's energy had a search for lower electronic states, spin-polarised ones included (a lighter one in HSE06). Each gas is the lowest of a few shapes, in each functional's own lowest spin, which needn't be the measured ground state.", "starting_surface": "Ta₂₄H₁₂O₆₆, over 127.0 Å². The slab was cut from a glass that the learned potential PET-MAD-S 1.6 quenched from the melt, and that r²SCAN+rVV10 relaxed to zero stress. Its lower part is held, and carries three split water molecules. That potential placed the water, and annealed the slab, and r²SCAN+rVV10 then chose among several forms. This is one patch of 1.3 nm² of one glass, whose sites differ from each other and from other patches'. All that, and any count in its name, describes the surface as it was first made. A further search with nothing added, on learned potentials and then in DFT, found a rearranged form, which is the start here. Its energy against the first, in eV a cell, is -1.00 in r²SCAN+rVV10, -0.46 in RPBE and -0.94 in rev-vdW-DF2. Back bonds broken: 5 Ta–O. New ones: 2 Ta–O. It has 2 fewer OH and 1 more H₂O. Some H has gone into the slab, down to 3.2 Å under the first form's top cation. Atoms other than H, N, O, S and halogens that lie over 1.2 Å from the first places that they best match: 1 Ta (up to 2.4 Å). A real surface needn't have this form.", "search": "Basin hopping with short anneals, on the learned potentials PET-MAD-XS and PET-MAD-S (1.6), which have no spin, tried 5,187 structures, with the added atoms on the surface, in its bonds and beneath it. The lowest from a search that began on the surface as it was first made was a start and a candidate too. The lowest structures at a neighbouring coverage (after a further search) and with other added elements were also tried here, first on a learned potential. The surface's own atoms could move, but none was added or lost beyond the exchange, which fixes only the net composition. A structure didn't count if a molecule had come off (but for a hydride that hydrogen bonds hold), if two like added atoms had bonded, if one lay among the held atoms, or if it stood over 6 Å above the starting top. DFT calculated 17 of them and relaxed 8, with PET-MAD-S choosing the optimiser's steps. The lowest in this cell needn't be the real surface's form, nor one that it can reach.", "known_errors": "This surface's values haven't been checked against measurements. On elemental metals, r²SCAN+rVV10 overbound 14 measured adatoms by a mean 12% of their bonds (0.41 eV), and RPBE erred by 5%. Against nine measured enthalpies of reactions among main-group gases, the bare electronic energies were off by a mean 2% (0.16 eV) in r²SCAN+rVV10, 8% in RPBE, 5% in rev-vdW-DF2 and 2% in HSE06. Against four of tungsten's fluorides, which also lack spin–orbit coupling, r²SCAN+rVV10 overbound by a mean 7% (0.9 eV). Removal energies haven't been checked against measurements, and aren't etch rates. They can jump by several eV between coverages, with how well the hole heals. Of about 1,600 whose remaining atoms another calculation also reached, a fifth were over 10% lower with the rest in its lowest known form. RPBE's removal energies can be far below the others'. In one test each on Si, TiN and HfO₂, relaxing the slabs in RPBE at its own volume raised them by 1, 5 and 19% (up to 0.65 eV), which closed under a fifth of that difference. A second search, twice as hard and from another seed, ended over 0.05 eV a cell above or below the first in 3 of 78 plain overlayers, and in 33 of 76 rebuilt layers. Those 33 differed by a median 3% of the mean reaction energy (0.04 eV), and four by over 10%. On the same structures and one k-point, VASP differed from our DFT code by a mean 0.7% in both 173 reaction energies (0.01 eV) and 100 removal energies (0.03 eV).", "lowest_structure_in_r²SCAN+rVV10": "The added atoms lie on the surface, and break none of its back bonds.", "reaction_energies_eV (negative is downhill)": [{"reaction": "OH(surface) + HF(g) → F(surface) + H₂O(g)", "mean_from_the_starting_surface": {"r²SCAN+rVV10": -0.46, "RPBE": -0.54, "rev-vdW-DF2": -0.43, "HSE06": -0.48}, "methods_on_its_sign": "they agree", "mean_from_2_to_3_in_the_cell": {"r²SCAN+rVV10": -0.36, "RPBE": -0.42, "rev-vdW-DF2": -0.32, "HSE06": -0.36}}, {"reaction": "OH(surface) + 1/2 F₂(g) → F(surface) + 1/2 O₂(g) + 1/2 H₂(g)", "mean_from_the_starting_surface": {"r²SCAN+rVV10": -0.79, "RPBE": -0.88, "rev-vdW-DF2": -0.72, "HSE06": -0.77}, "methods_on_its_sign": "they agree"}], "the_modified_layer": {"about": "All in r²SCAN+rVV10, as means over each group. For the surface's own atoms, two numbers are the values before and after the modification. Bonds are judged by distance. A back bond joins two of the starting surface's atoms, other than H and terminal groups, and counts as broken once it's 25% longer or another atom has gone into it. ICOHP (more negative for a stronger covalent bond, and not a bond energy) and the bond order ICOBI come from our DFT code's own, still provisional projection, and compare only between bonds of the same elements. Bader's charges are left out where their basins are in doubt. Löwdin's depend on the projection, and show only trends.", "added_atoms": [{"atoms": "3 F, bonded to 1 Ta", "height_over_those_Å": 1.25, "Bader_charge_e": -0.69, "Löwdin_charge_e": -0.44, "F–Ta": {"length_Å": 1.904, "range_Å": [1.87, 1.94], "ICOHP_eV": -6.48, "ICOBI": 0.74}}], "lowest_and_highest_added_atom_over_the_starting_top_Å": [-3.21, -0.44], "mean_distance_to_the_nearest_like_added_atom_Å": {"F": 3.26}, "the_surface's_atoms": [{"atoms": "1 Ta, bonded to 1 F of the added atoms", "rise_Å": -0.05, "Bader_charge_e": [3.05, 3.08], "change_of_Löwdin_charge_e": 0.07, "back_bonds_an_atom": {"before": 5.0, "kept": 5.0}, "kept_back_bonds": {"to": "O", "length_Å": [2.019, 1.998], "ICOHP_eV": [-5.79, -6.07], "ICOBI": [0.698, 0.742]}}, {"atoms": "1 Ta, bonded to 2 F of the added atoms", "rise_Å": 0.01, "Bader_charge_e": [3.09, 3.16], "change_of_Löwdin_charge_e": 0.11, "back_bonds_an_atom": {"before": 4.0, "kept": 4.0}, "kept_back_bonds": {"to": "O", "length_Å": [1.994, 1.984], "ICOHP_eV": [-5.85, -5.95], "ICOBI": [0.702, 0.725]}}], "broken_back_bonds_in_the_cell": 0}, "levels_eV": {"about": "The edges are the highest filled and lowest empty levels on the mesh, from the vacuum over the top face. The whole slab's are often states of its untreated back, so the upper half's take only levels with a third or more of their weight above about the starting slab's middle, and can jump by 1 eV or more as a level crosses that share. They are a thin slab's, which may be surface states, and aren't the bulk's ionisation energy or electron affinity.", "edges": {"r²SCAN+rVV10": {"before": {"whole_slab": [-7.5, -3.76], "upper_half": [-7.5, -3.62]}, "after": {"whole_slab": [-8.21, -4.48], "upper_half": [-8.21, -4.33]}}, "HSE06": {"before": {"whole_slab": [-8.31, -3.5], "upper_half": [-8.31, -3.35]}, "after": {"whole_slab": [-9.02, -4.23], "upper_half": [-9.02, -4.06]}}}, "rise_of_the_vacuum_level_over_the_held_atoms'_potential": {"r²SCAN+rVV10": 0.72, "RPBE": 0.7, "rev-vdW-DF2": 0.71, "HSE06": 0.73}}, "other_structures": {"others_that_r²SCAN+rVV10_relaxed_to_within_0.01_to_0.2_eV_a_cell": 3, "some_with_other_sites_or_bonds (which needn't be the next lowest)": [{"r²SCAN+rVV10_energy_above_this_one_eV_a_cell": 0.05, "added_atoms": "2 F bonded to 1 Ta; 1 F bonded to 1 Ta, with at least one of those over 0.6 Å above it. Broken bonds of the surface's own: 0."}]}, "structure": {"about": "Relaxed in r²SCAN+rVV10, in Cartesian Å, and without its 53 deepest atoms.", "cell": [[11.128, 0.0, 0.0], [-0.443, 11.412, 0.0], [0.0, 0.0, 32.0]], "added": ["F 5.02 0.10 14.10", "F 6.95 10.62 13.62", "F 0.91 11.15 11.33"], "others": ["H 8.38 10.99 12.78", "Ta 5.39 10.92 12.52", "O 4.62 9.12 12.46", "H 9.80 11.23 12.05", "O 8.84 11.26 11.95", "O 6.59 1.25 11.86", "O 4.24 0.00 11.48", "O 5.69 6.81 11.42", "O 8.45 6.01 11.25", "O 6.52 10.16 11.07", "O 0.25 6.67 10.99", "Ta 4.19 8.03 10.98", "O 6.58 4.01 10.97", "O 3.04 6.45 10.94", "O 8.96 8.74 10.84", "O 2.60 9.08 10.68", "O 9.13 2.88 10.57", "Ta 7.19 2.21 10.39", "Ta 6.76 5.75 10.39", "Ta 2.47 10.93 10.28", "Ta 9.66 7.11 10.21", "Ta 8.08 10.35 10.08", "Ta 1.58 5.79 9.97", "O 0.84 3.91 9.93", "O 2.61 1.43 9.73", "O 9.87 11.07 9.63", "O 7.87 0.68 9.49", "O 4.86 8.58 9.34", "O 5.64 2.28 9.21", "O 10.08 5.39 9.15", "Ta 10.03 3.56 9.09", "O 3.05 4.41 9.08", "O 7.84 6.85 8.99", "H 5.30 1.42 8.90", "O 5.50 5.59 8.84", "O 3.77 10.88 8.74", "O 10.45 8.05 8.72", "O 0.09 2.02 8.68", "O 1.12 10.19 8.68", "Ta 2.01 2.77 8.63", "O 7.96 3.57 8.59", "O 1.48 6.77 8.44", "O 7.72 9.44 8.42"]}, "run_times": ["r²SCAN+rVV10 relaxation of the starting surface in our DFT code, with other functionals' single points, 2 runs (102 atoms): 768 to 1,795 s each on 16 vCPUs (AMD EPYC, AMD EPYC 9755).", "r²SCAN+rVV10 relaxations of a gas in our DFT code, with other functionals' single points, 5 runs (2 to 3 atoms): 29 to 1,851 s each on 8 vCPUs (AMD EPYC).", "r²SCAN+rVV10 relaxations with the treatment undone, in our DFT code (102 atoms): 732 s on 16 vCPUs (AMD EPYC 9755).", "HSE06 single points in our DFT code, from r²SCAN+rVV10's states, 2 runs (99 to 102 atoms): 68 to 70 s each on one H100.", "basin hopping on the learned potentials PET-MAD-XS and PET-MAD-S (1.6), 3 runs (99 atoms): 811 to 1,374 s each on 16 vCPUs (AMD EPYC, Intel Xeon).", "r²SCAN+rVV10 relaxations of a coverage's candidates in our DFT code, with other functionals' single points (99 atoms): 4,240 s on 16 vCPUs (Intel Xeon 6975P-C).", "relaxations with a learned potential, and not DFT, 4 runs (99 atoms): 1 to 3 s each on one shared H100.", "a look for atoms to remove, on the learned potential PET-MAD-S (1.6): 1 s on 16 vCPUs (AMD EPYC 9755)."]}